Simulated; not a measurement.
{"formula": "RbCdBr2F", "space_group": "P2_1/m", "property": "Bader charges", "method": {"name": "r²SCAN+rVV10, with Bader's analysis of the density", "program": "our DFT code", "known_error": "In our tests on over 100 crystals, our DFT code's and VASP's mean charges of an element differed by 0.01 e in the median, and by about 0.3 e at most, in perchlorates, where our DFT code's match a calculation with all the electrons."}, "notes": ["A Bader charge is not an oxidation state: in a salt it's usually smaller, and in an alloy it also counts how the atoms share the space.", "Our own script averages the atoms' charges, and gives any maximum of the density on a bond between two like atoms of a non-metal or metalloid to those atoms.", "The remaining notes are on the crystal's structure and ground state.", "The gap of a halide in r²SCAN+rVV10 is typically 25 to 35% too narrow, by our tests."], "structure": {"cell": {"a": 7.759, "b": 4.202, "c": 8.624, "beta": 104.94}, "sites": [["Rb", "2e", 0.1314, 0.25, 0.3464], ["Cd", "2e", 0.351, 0.25, 0.8161], ["Br", "2e", 0.5874, 0.25, 0.3669], ["Br", "2e", 0.716, 0.25, -0.0228], ["F", "2e", 0.081, 0.25, 0.6748]], "relaxed_in": "r²SCAN+rVV10", "starting_structure": "a calculated one from the Alexandria database"}, "values": {"mean_charges_e": {"Rb": 0.88, "Cd": 1.17, "Br": -0.62, "F": -0.82}, "mean_basin_volumes_Å3": {"Rb": 27.6, "Cd": 16.7, "Br": 36.9, "F": 17.1}}, "ground_state": {"method": "r²SCAN+rVV10", "program": "our DFT code", "energy_above_hull_meV_per_atom": 41, "magnetic_order": "none"}, "run_times": {"this_property": ["Our DFT code, r²SCAN+rVV10 single point with Bader charges (10 atoms, 144 k-points): 9 s on 16 vCPUs (Intel Xeon)."]}}